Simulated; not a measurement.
{"formula": "Hf2ZrIn", "space_group": "I4/mmm", "property": "Bader charges", "method": {"name": "r²SCAN, with Bader's analysis of the density", "program": "our DFT code", "known_error": "In our tests on over 100 crystals, our DFT code's and VASP's mean charges of an element differed by 0.01 e in the median, and by about 0.3 e at most, in perchlorates, where our DFT code's match a calculation with all the electrons."}, "notes": ["A Bader charge is not an oxidation state: in a salt it's usually smaller, and in an alloy it also counts how the atoms share the space.", "Our own script averages the atoms' charges, and gives any maximum of the density on a bond between two like atoms of a non-metal or metalloid to those atoms.", "Electrons between the atoms, as in an electride, count as an atom's unless the density has a maximum there.", "The values leave out spin–orbit coupling."], "structure": {"cell": {"a": 4.326, "c": 9.425}, "sites": [["Hf", "4d", 0, 0.5, 0.25], ["Zr", "2a", 0, 0, 0], ["In", "2b", 0, 0, 0.5]], "relaxed_in": "r²SCAN", "starting_structure": "a calculated one from the Alexandria database"}, "values": {"mean_charges_e": {"Hf": 0.3, "Zr": 0.69, "In": -1.29}, "mean_basin_volumes_Å3": {"Hf": 21.1, "Zr": 18.9, "In": 27.0}}, "ground_state": {"method": "r²SCAN", "program": "our DFT code", "energy_above_hull_meV_per_atom": 16, "magnetic_order": "none"}, "notes_on_the_results": {"notes": ["The remaining notes are on the crystal's structure and ground state.", "Another structure of this formula, one from OQMD in space group P4/mmm, lies 9 meV per atom below the crystal."]}, "run_times": {"this_property": ["Our DFT code, r²SCAN single point with Bader charges (4 atoms, 3,087 k-points): 30 s on 4 vCPUs (AMD EPYC)."]}}